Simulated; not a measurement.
{"formula": "Cs2SO4", "space_group": "Pnma", "property": "relaxed structure and ground state", "method": {"name": "MS2", "program": "VASP 6.6.1", "in_general": "The crystal is relaxed with density functional theory in VASP, a plane-wave PAW code, using MS2, a meta-GGA functional, with spin. DFT starts from a learned potential's guess (PET-MAD or PET-OMat) where that lies near the starting structure, and from the starting structure too where the guess goes far. A few collinear magnetic orders are tried wherever a moment survives, and the relaxation keeps the starting symmetry unless such an order lowers it. All this is at 0 K, for perfectly ordered crystals, without zero-point energy, spin–orbit coupling, a Hubbard U or long-range dispersion forces. VASP gives the energies, forces and stresses, and our own optimiser moves the atoms and the cell, with the stress corrected for the finite cutoff. In our tests, runs on one structure settled in states up to 0.17 eV per atom apart, and volumes were up to 8% too small."}, "values": {"volume_Å3_per_atom": 20.42, "density_g_per_cm3": 4.2, "formation_energy_eV_per_atom": -1.932, "band_gap_eV": 5.83, "least_direct_gap_eV": 5.83, "magnetic_order": "none"}, "structure": {"cell": {"a": 8.338, "b": 6.253, "c": 10.967}, "sites": [["Cs", "4c", 0.0119, 0.25, 0.1966], ["Cs", "4c", 0.3285, 0.25, 0.9085], ["S", "4c", 0.2586, 0.25, 0.5831], ["O", "4c", 0.2042, 0.25, 0.4537], ["O", "4c", 0.4361, 0.25, 0.5893], ["O", "8d", 0.1947, 0.0558, 0.6446]], "relaxed_in": "MS2", "starting_structure": "a measured one from the Crystallography Open Database", "before_relaxation": {"space_group": "Pnma", "cell": {"a": 8.239, "b": 6.256, "c": 10.937}, "sites": [["Cs", "4c", 0.0112, 0.25, 0.2015], ["Cs", "4c", 0.323, 0.25, 0.9094], ["S", "4c", 0.2594, 0.25, 0.5827], ["O", "4c", 0.2023, 0.25, 0.4546], ["O", "4c", 0.4374, 0.25, 0.5867], ["O", "8d", 0.1961, 0.0576, 0.6446]]}}, "measured": ["Measured at an unlisted temperature: a = 8.239 Å, b = 6.256 Å and c = 10.937 Å (Weber et al., Journal of Physics: Condensed Matter 1, 8543, 1989; COD 1530987). The relaxed volume is 1.4% larger. In the measured cell, the relaxed fractional coordinates put every atom within 0.06 Å of its measured place."], "notes_on_the_results": {"notes": ["Relaxed Cs₂SO₄: space group Pnma, 28 atoms in the primitive cell, 20.42 Å³ per atom, 4.20 g/cm³", "Neighbours: Cs1 has 9 O at 3.05 to 3.37 Å. Cs2 has 11 O at 3.18 to 3.61 Å [2 more O at 4.31 Å]. S has 4 O (1 at 1.48 and 3 at 1.49 Å). O1 has 1 S at 1.49 Å and 5 Cs at 3.05 to 3.48 Å. O2 has 1 S at 1.48 Å and 5 Cs at 3.20 to 3.61 Å. O3 has 1 S at 1.49 Å and 5 Cs at 3.11 to 3.34 Å. The shortest Cs–S distance is 3.59 Å.", "Formation energy: −1.932 eV per atom, from bcc Cs (space group Im-3m), orthorhombic S₈ (space group Fddd) and O₂ molecules.", "Magnetism: no moments survive from a start with parallel spins.", "Band gap (MS2): 5.83 eV, direct, at Γ. The valence bands are as high at a point near k = (0, 0.27, 0), to within 0.01 eV. Here k is in the reciprocal axes of the conventional cell."]}, "run_times": {"this_calculation": ["VASP, MS2 single point (28 atoms, 12 k-points, spin-polarised, light settings): 14 min on 4 vCPUs (AMD EPYC).", "VASP, MS2 single point (28 atoms, 36 k-points): 3.5 min on 16 vCPUs (AMD EPYC).", "The learned potential PET-OMat, finite-difference Hessian to precondition DFT's relaxation (28 atoms): 7 s on 4 vCPUs (AMD EPYC).", "VASP, MS2 relaxation (28 atoms, 12 k-points, 5 steps): 9.9 min on 16 vCPUs (Intel Xeon).", "VASP, MS2 single point with band energies (28 atoms, 24 k-points, bands at 66 k-points): 19 min on 16 vCPUs (AMD EPYC).", "Together these used 9.7 vCPU-hours."]}}